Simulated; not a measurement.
{"formula": "ZrAg5", "space_group": "C2/m", "property": "plasma frequency and Fermi velocity", "method": {"name": "r²SCAN", "program": "The DFT code and BoltzTraP2 26.3.1", "known_error": "In our tests on 28 metals, its plasma frequencies missed the measured ones by 13% in the median and were mostly too high, most of all in the magnets Fe and FeSn, at 1.7 and 2.6 times the measured."}, "notes": ["BoltzTraP2 interpolated the bands from 1528 irreducible k-points. The sums over the Fermi surface are at 300 K, without spin–orbit coupling. The plasma frequency is Drude's, unscreened. All electrons are taken to have one mean free path λ, which isn't calculated. Correlations that make electrons heavier are left out."], "caution": "The crystal's structure or ground state is in some doubt; see the notes after the results.", "structure": {"cell": {"a": 9.819, "b": 2.928, "c": 8.345, "beta": 115.56}, "sites": [["Zr", "2a", 0, 0, 0], ["Ag", "2c", 0, 0, 0.5], ["Ag", "4i", 0.3302, 0, 0.1724], ["Ag", "4i", 0.334, 0, 0.6606]], "relaxed_in": "r²SCAN", "starting_structure": "a calculated one from the Alexandria database"}, "values": {"plasma_frequency_eV": 4.95, "rms_fermi_velocity_1e5_m_per_s": 6.02, "resistivity_times_mean_free_path_1e-16_ohm_m2": 13.0, "lowest_plasma_frequency_eV": 3.89, "highest_plasma_frequency_eV": 6.23, "resistivity_times_mean_free_path_along_best_axis_1e-16_ohm_m2": 8.57, "resistivity_times_mean_free_path_along_worst_axis_1e-16_ohm_m2": 19.2}, "ground_state": {"method": "r²SCAN", "program": "dft", "energy_above_hull_meV_per_atom": 57, "magnetic_order": "none"}, "notes_on_the_results": {"notes": ["The plasma frequency is 6.23 eV along b, 4.41 at 15° from the normal to the ab plane and 3.89 at 15° from a, with a root mean square of 4.95. On their own k-mesh, these sums have 0.47 states per eV and atom at the Fermi level.", "The resistivity times λ is 8.57 × 10⁻¹⁶ Ω m² along b, 15.9 at 9° from the normal to the ab plane and 19.2 at 9° from a, with a harmonic mean of 13.0.", "The remaining notes are on the crystal's structure and ground state.", "Another structure of this formula, one from Alexandria in space group P4/mmm, lies 9 meV per atom below the crystal."]}, "run_times": {"this_property": ["r²SCAN single point with band energies (6 atoms, 432 k-points, bands at 198 k-points): 33 s on 4 vCPUs (AMD EPYC).", "r²SCAN single point with band energies, 5 runs (6 atoms, 432 k-points): from 7 s (bands at 551 k-points) to 23 s (bands at 764 k-points) on 16 vCPUs, summing to 73 s.", "BoltzTraP2, band interpolation and Boltzmann transport, 3 runs (6 atoms, 5 bands): from 8 s (198 irreducible k-points) to 15 s (1,528 irreducible k-points) on 4 vCPUs (AMD EPYC), summing to 33 s.", "Together these used 24 vCPU-minutes."]}}